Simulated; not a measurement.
{"formula": "LaAu2In", "space_group": "P6_3/mmc", "property": "relaxed structure and formation energy", "method": {"name": "r²SCAN", "program": "our DFT code", "known_error": "On alloys and other crystals with few anions or none in our tests, it missed measured formation enthalpies by 0.05 eV per atom and volumes by 1.5% on average. Its competing phases and elements may have used any of our builds. Put on one zero, their energies agreed within 0.13 meV per atom in nine of ten, but about one magnetic run in fifty ended in another state."}, "notes": ["A learned potential took the relaxation's first steps, and DFT finished it. No distortion of lower symmetry was looked for, except any that an order of spins or orbitals brings, so the crystal may be unstable against one.", "The values with spin–orbit coupling rest on a further run, with no atom moved. All the others leave it out. In our tests on six compounds, our DFT code and VASP differed by 0.01 eV per atom on average in the coupling's effect on the formation energy.", "The hull is built from a list of measured and predicted phases of these elements, in the same method. Most of those were relaxed by a learned potential and then loosely by DFT, which in a few left the potential's cell as it was.", "In our tests the cohesive energies of 22 transition metals missed by 0.4 eV per atom on average, and a compound carries its elements' errors in proportion.", "The states at the Fermi level are averaged over about 0.1 eV.", "The formation energy is relative to double hcp La, fcc Au and tetragonal In."], "structure": {"cell": {"a": 4.853, "c": 9.353}, "sites": [["La", "2c", "1/3", "2/3", 0.25], ["Au", "4f", "1/3", "2/3", 0.5904], ["In", "2a", 0, 0, 0]], "relaxed_in": "r²SCAN", "before_relaxation": {"source": "a calculated one from the Open Quantum Materials Database", "space_group": "P6_3/mmc", "cell": {"a": 4.901, "c": 9.287}, "sites": [["La", "2c", "1/3", "2/3", 0.25], ["Au", "4f", "1/3", "2/3", 0.5914], ["In", "2a", 0, 0, 0]]}}, "values": {"formation_energy_eV_per_atom": -0.773, "energy_above_hull_meV_per_atom": 12, "cohesive_energy_eV_per_atom": 4.07, "band_gap_eV": 0.0, "states_at_fermi_level_per_eV_per_atom": 0.55, "unenhanced_sommerfeld_coefficient_mJ_per_K2_per_mol_of_atoms": 1.29, "density_g_per_cm3": 11.27, "volume_Å3_per_atom": 23.85, "magnetic_order": "none", "formation_energy_with_spin_orbit_eV_per_atom": -0.786, "band_gap_with_spin_orbit_eV": 0.0, "states_at_fermi_level_with_spin_orbit_per_eV_per_atom": 0.51, "dimensions_of_bonding": 3, "is_polar": false, "nearest_neighbours_Å": {"Au–In": 2.93, "La–Au": 3.17}, "neighbours": {"La": "8 Au (6 at 3.17 and 2 at 3.18 Å) and 6 In at 3.65 Å", "Au": "3 In at 2.93 Å, 4 Au (1 at 2.99 and 3 at 3.27 Å) and 4 La (3 at 3.17 and 1 at 3.18 Å)", "In": "6 Au at 2.93 Å and 6 La at 3.65 Å"}, "lowest_mixture_of_other_formulas": [{"formula": "La4Au10In3", "space_group": "Cmce", "share_of_atoms": 0.654, "formation_energy_eV_per_atom": -0.781, "structure_is_by_analogy": true}, {"formula": "La2Au3In4", "space_group": "P-62m", "share_of_atoms": 0.173, "formation_energy_eV_per_atom": -0.724, "structure_is_by_analogy": true}, {"formula": "LaAuIn", "space_group": "P-62m", "share_of_atoms": 0.173, "formation_energy_eV_per_atom": -0.866, "structure_is_from": "the Materials Project"}], "energy_above_that_mixture_meV_per_atom": 12}, "notes_on_the_results": {"notes": ["Another structure of this formula, one from the Materials Project in space group Fm-3m, lies 9 meV per atom above the crystal.", "The relaxed crystal is itself among the listed phases, one from OQMD.", "No lower state came from starting with parallel or opposed spins."]}, "run_times": {"relaxation_and_ground_state": ["The learned potential PET-MAD, first guess at the structure, which DFT may not use (8 atoms): 11 s on 4 vCPUs (AMD EPYC).", "Our DFT code, r²SCAN single point, 7 runs (8 atoms): from 11 s (75 k-points, spin-polarised) to 22 s (256 k-points, spin-polarised, light settings) on 4 vCPUs (Intel Xeon), summing to 1.9 min.", "Our DFT code, r²SCAN single point, 3 runs (16 atoms, 128 k-points, spin-polarised, light settings): 15 to 21 s each on 16 vCPUs (Intel Xeon), summing to 52 s.", "Our DFT code, r²SCAN relaxation (8 atoms, 256 k-points, 5 steps): 20 s on 4 vCPUs (Intel Xeon).", "Our DFT code, r²SCAN single point with band energies (8 atoms, 320 k-points, bands at 114 k-points): 28 s on 4 vCPUs (Intel Xeon).", "Our DFT code, r²SCAN single point with density of states (8 atoms, 108 k-points, 864-point k-mesh for the density of states): 17 s on 4 vCPUs (Intel Xeon).", "Our DFT code, r²SCAN+SOC single point with density of states (8 atoms, 108 k-points, 864-point k-mesh for the density of states): 24 s on 16 vCPUs (Intel Xeon).", "Together these used 33 vCPU-minutes."]}}